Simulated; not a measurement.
{"formula": "SrSc2Se4", "space_group": "P2/m", "property": "electric field gradients and quadrupole couplings", "method": {"name": "r²SCAN+rVV10", "program": "dft", "known_error": "In our tests on 74 crystals, 83 quadrupole couplings of various elements lay typically 10% from the measured ones, and within 25% four times in five, though small ones can be far off."}, "notes": ["The gradients are for atoms at rest. Vzz is the tensor's principal value of largest size. A coupling is the size of eQVzz/h, for the isotope's tabulated quadrupole moment Q (Stone, IAEA, INDC(NDS)-0833, 2021). A site's number counts its element's sites in the structure's order."], "caution": "The crystal's structure or ground state is in some doubt; see the notes after the results.", "structure": {"cell": {"a": 6.653, "b": 3.971, "c": 7.437, "beta": 107.2}, "sites": [["Sr", "1a", 0, 0, 0], ["Sc", "1f", 0, 0.5, 0.5], ["Sc", "1g", 0.5, 0, 0.5], ["Se", "2m", 0.2393, 0, 0.7101], ["Se", "2n", 0.2679, 0.5, 0.2836]], "relaxed_in": "r²SCAN+rVV10", "starting_structure": "a calculated one, made by putting other elements into a structure from the Materials Project or the Crystallography Open Database and relaxing it with the learned potential PET-OMat"}, "values": {"sites": {"Sr": {"Vzz_1e21_V_per_m2": -3.45, "asymmetry": 0.6, "isotope": "87Sr", "quadrupole_coupling_size_MHz": 25.4, "highest_NQR_line_MHz": 4.11}, "Sc1": {"Vzz_1e21_V_per_m2": 0.57, "asymmetry": 0.71, "Vzz_axis": "towards a neighbouring Se", "isotope": "45Sc", "quadrupole_coupling_size_MHz": 3.03, "highest_NQR_line_MHz": 0.614}, "Sc2": {"Vzz_1e21_V_per_m2": -2.28, "asymmetry": 0.07, "Vzz_axis": "towards a neighbouring Se", "isotope": "45Sc", "quadrupole_coupling_size_MHz": 12.1, "highest_NQR_line_MHz": 2.59}, "Se1": {"Vzz_1e21_V_per_m2": -1.8, "asymmetry": 0.37}, "Se2": {"Vzz_1e21_V_per_m2": -3.01, "asymmetry": 0.3}}}, "ground_state": {"method": "r²SCAN+rVV10", "program": "dft", "energy_above_hull_meV_per_atom": 44, "magnetic_order": "none"}, "notes_on_the_results": {"notes": ["The remaining notes are on the crystal's structure and ground state.", "The crystal lies 44 meV per atom above another structure of this formula, one built by analogy with a form of SrLu₂Se₄, in space group Pnma.", "At its size, the gap in r²SCAN+rVV10 is typically 20 to 40% too narrow, by our tests, and can be under half the real one."]}, "run_times": {"this_property": ["r²SCAN+rVV10 single point with electric field gradients (7 atoms, 210 k-points): 18 s on 4 vCPUs (AMD EPYC)."]}}